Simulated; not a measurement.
{"material": "amorphous B₇₂C₂₁Si₇ at 2.439 g/cm³", "family": "covalent amorphous films", "design": {"base": "B", "second": "Si", "second_percent": 7, "third": "C", "third_percent": 21, "fourth": null, "fourth_percent": 0, "packing": 94}, "nominal_atomic_percent": {"B": 72.0, "C": 21.0, "Si": 7.0}, "method": "One cell of this glass, which learned potentials quenched from the melt and DFT then relaxed. One cell's values scatter about the glass's. Springs hindered gas molecules from forming while it was hot, and where there is Si they also hinder any O from bonding to C or H. The density is an input. So fast a quench leaves far more dangling bonds than a real film has, and the composition may really crystallise or unmix. VASP then calculated the cells in r²SCAN+rVV10 at one k-point, without spin. A cell counts as relaxed if no force is over 0.15 eV/Å. A learned potential proposes how the ions follow a strain or a field, and directions in which it slides are pinned. That can leave one cell's modulus a fifth too high. The moduli are Voigt's averages, an upper bound. Neighbours are counted within 0.4 Å of the sum of their covalent radii but not across four-membered rings, and their means are over the atoms other than hydrogen. The mean bond length averages each kind of bond's median, and leaves out bonds to hydrogen. The formation energy is from the elements' crystals and molecules, whose runs had their own cutoff and k-meshes, with no correction. The electrons' responses are plain r²SCAN's. The spectrum is of independent electrons on a finer mesh, with the empty bands raised by HSE06's shift. The index is at 633 nm, from ε∞ in a finite field, with that spectrum's dispersion. A defect's absorption can pull a cell's index below √ε∞.", "check_against_measurements": {"summary": "Against measurements on deposited films, at their measured densities, this method's mean error, and its root-mean-square error in a change, were: Young's modulus 15% high and 31% (9 cases, and 4 with no value); index 31% high and 76% (10 cases, and 7 with no value); dielectric constant κ 4% low and 23% (13 cases, and 1 with no value). Over amorphous materials of all sorts, they were 1% high and 2% for 50 bond lengths, and 1% high and 13% for 53 coordination numbers. The index did no better than predicting no change. No formation energy or thermal conductivity was compared.", "properties": {"Young's modulus": {"bar": "missed, with an error in a change of 31%, against a bar of 22% and 143% for predicting no change", "least_change_taken_as_resolved": "37%"}, "dielectric constant κ": {"bar": "missed, with an error in a change of 23%, against a bar of 15% and 40% for predicting no change", "least_change_taken_as_resolved": "27%"}, "mean bond length": {"bar": "missed, with an error in a change of 2.7% among films, against a bar of 2% and 22% for predicting no change", "least_change_taken_as_resolved": "4%"}, "mean coordination number": {"bar": "missed, with an error in a change of 13% (15% among films), against a bar of 10% and 69% for predicting no change", "least_change_taken_as_resolved": "17%"}}, "failed": {"refractive index": "an error in a change of 76%, against a bar of 3.5% and 18% for predicting no change"}}, "atoms_in_the_cell": {"B": 72, "C": 21, "Si": 7}, "density_g_per_cm3": 2.439, "youngs_modulus_gpa": 308.782, "mean_coordination": 5.02, "mean_bond_length_angstrom": 1.782, "formation_energy_ev_per_atom": 0.275, "pressure_gpa": -5.36, "bulk_modulus_gpa": 168.995, "shear_modulus_gpa": 129.147, "hse06_gap_between_levels_at_gamma_ev": 0.586, "failures": ["It gave no response to a field. The electrons didn't reach self-consistency."], "structure_from_the_learned_potential": {"cubic_cell_side_angstrom": 9.418, "positions_angstrom": {"B": [[7.138, 0.699, 5.535], [0.493, 3.723, 4.344], [5.511, 0.564, 2.848], [8.186, 8.689, 5.7], [8.315, 5.376, 2.007], [4.384, 5.397, 4.379], [3.384, 2.491, 3.49], [3.691, 0.462, 9.266], [6.527, 4.19, 5.417], [6.713, 6.457, 5.092], [3.88, 9.297, 5.079], [9.33, 1.155, 3.585], [1.935, 5.476, 2.449], [3.032, 8.261, 6.403], [5.496, 0.219, 5.957], [0.647, 3.909, 8.868], [2.728, 1.081, 1.291], [7.854, 0.041, 4.025], [2.775, 8.722, 8.026], [9.126, 6.66, 9.014], [9.181, 8.261, 0.393], [3.882, 9.202, 3.231], [0.294, 6.214, 2.681], [4.84, 9.054, 0.905], [0.08, 8.952, 4.495], [4.131, 4.284, 6.468], [6.304, 2.856, 7.738], [5.759, 3.829, 9.069], [7.833, 1.839, 4.298], [4.304, 7.326, 7.236], [1.914, 4.37, 4.952], [7.742, 5.47, 8.702], [8.81, 7.119, 1.545], [1.221, 5.629, 9.193], [2.347, 3.832, 6.475], [0.503, 5.323, 5.187], [2.255, 3.783, 3.394], [3.432, 2.623, 6.846], [2.187, 6.073, 5.092], [4.124, 3.534, 0.147], [0.425, 1.639, 6.432], [1.097, 0.909, 4.896], [2.82, 2.41, 0.267], [7.308, 2.822, 9.141], [5.215, 4.607, 1.144], [4.561, 5.068, 8.646], [1.54, 2.533, 7.424], [6.16, 5.557, 9.387], [1.314, 4.933, 7.528], [8.026, 2.161, 1.923], [9.038, 5.021, 0.441], [1.17, 1.727, 0.93], [5.93, 8.035, 6.795], [4.656, 7.897, 5.605], [7.076, 4.397, 3.12], [4.105, 1.614, 5.467], [3.567, 4.937, 0.758], [6.395, 0.48, 1.322], [6.432, 5.576, 1.884], [8.405, 0.608, 6.891], [0.786, 6.703, 7.589], [7.409, 8.199, 1.572], [4.682, 3.275, 7.868], [8.099, 2.166, 6.035], [2.942, 7.366, 1.32], [2.75, 5.507, 6.643], [8.798, 5.089, 3.853], [5.753, 2.132, 3.437], [8.314, 6.404, 7.28], [2.73, 0.826, 4.319], [8.236, 4.49, 7.295], [0.475, 9.232, 6.244]], "C": [[7.35, 1.582, 0.666], [6.844, 8.928, 2.861], [1.408, 2.559, 9.034], [5.235, 6.752, 4.622], [0.144, 1.964, 2.114], [8.44, 3.944, 8.832], [4.966, 4.106, 5.081], [4.028, 5.781, 7.41], [1.532, 8.15, 6.985], [4.148, 8.04, 2.059], [9.401, 2.292, 4.871], [2.866, 5.247, 3.802], [0.034, 5.436, 6.656], [6.452, 8.577, 0.361], [4.685, 2.733, 4.413], [2.422, 5.9, 0.951], [7.354, 7.353, 6.298], [7.271, 3.437, 6.576], [7.323, 5.164, 4.46], [7.138, 2.782, 3.11], [3.276, 1.123, 2.749]], "Si": [[5.62, 7.38, 8.759], [0.45, 3.896, 2.323], [7.982, 0.202, 8.9], [4.757, 1.235, 7.627], [5.617, 7.202, 2.847], [0.966, 7.267, 4.136], [1.785, 8.837, 0.486]]}}, "structure_relaxed_by_dft": {"cubic_cell_side_angstrom": 9.418, "positions_angstrom": {"B": [[7.136, 0.708, 5.529], [0.5, 3.728, 4.364], [5.522, 0.613, 2.775], [8.19, 8.697, 5.704], [8.333, 5.4, 2.006], [4.377, 5.409, 4.369], [3.408, 2.497, 3.516], [3.668, 0.328, 9.209], [6.521, 4.214, 5.416], [6.71, 6.462, 5.094], [3.828, 9.311, 5.117], [9.335, 1.154, 3.577], [1.953, 5.413, 2.443], [3.015, 8.284, 6.376], [5.511, 0.19, 5.923], [0.647, 3.904, 8.866], [2.809, 1.064, 1.217], [7.854, 0.047, 4.023], [2.737, 8.732, 8.027], [9.12, 6.642, 9.065], [9.221, 8.257, 0.4], [3.791, 9.197, 3.233], [0.35, 6.17, 2.678], [4.831, 9.023, 0.916], [0.085, 8.963, 4.483], [4.098, 4.285, 6.485], [6.314, 2.806, 7.749], [5.778, 3.808, 9.061], [7.846, 1.85, 4.282], [4.326, 7.354, 7.186], [1.931, 4.393, 4.968], [7.705, 5.454, 8.68], [8.778, 7.083, 1.542], [1.23, 5.617, 9.212], [2.321, 3.852, 6.513], [0.489, 5.348, 5.179], [2.284, 3.779, 3.414], [3.444, 2.625, 6.879], [2.184, 6.088, 5.095], [4.102, 3.559, 0.144], [0.406, 1.646, 6.454], [1.092, 0.916, 4.906], [2.83, 2.445, 0.237], [7.349, 2.766, 9.116], [5.252, 4.529, 1.185], [4.535, 5.043, 8.605], [1.492, 2.575, 7.453], [6.118, 5.535, 9.381], [1.321, 4.947, 7.542], [8.055, 2.131, 1.918], [9.032, 5.005, 0.445], [1.171, 1.667, 0.927], [5.918, 8.064, 6.762], [4.645, 7.904, 5.573], [7.107, 4.415, 3.092], [4.067, 1.677, 5.438], [3.622, 5.0, 0.794], [6.341, 0.502, 1.233], [6.37, 5.567, 1.902], [8.387, 0.615, 6.896], [0.77, 6.735, 7.611], [7.36, 8.124, 1.623], [4.686, 3.272, 7.873], [8.088, 2.181, 6.027], [2.893, 7.38, 1.339], [2.753, 5.52, 6.65], [8.801, 5.047, 3.843], [5.806, 2.159, 3.425], [8.256, 6.387, 7.287], [2.716, 0.883, 4.393], [8.223, 4.504, 7.283], [0.47, 9.231, 6.245]], "C": [[7.381, 1.556, 0.68], [6.815, 8.942, 2.871], [1.388, 2.555, 9.076], [5.232, 6.752, 4.626], [0.183, 1.961, 2.116], [8.439, 3.927, 8.814], [4.956, 4.141, 5.113], [3.983, 5.861, 7.462], [1.526, 8.174, 7.016], [4.115, 8.026, 2.088], [9.395, 2.293, 4.889], [2.882, 5.271, 3.82], [0.034, 5.46, 6.662], [6.451, 8.537, 0.375], [4.762, 2.751, 4.428], [2.433, 5.913, 0.937], [7.363, 7.366, 6.305], [7.262, 3.453, 6.55], [7.309, 5.188, 4.447], [7.186, 2.797, 3.076], [3.38, 1.158, 2.719]], "Si": [[5.686, 7.346, 8.721], [0.501, 3.848, 2.36], [8.001, 0.183, 8.903], [4.826, 1.203, 7.582], [5.575, 7.174, 2.846], [0.976, 7.273, 4.124], [1.758, 8.841, 0.508]]}}, "run_times": ["melt and quenches on learned NEPs in LAMMPS, and an anneal on PET-MAD-S 1.6, 6 runs (100 atoms): 6,566 to 6,778 s each on 4 vCPUs (AMD EPYC).", "r²SCAN+rVV10 relaxation in VASP, 6 runs (100 atoms): 410 to 983 s each on 16 vCPUs (AMD EPYC, Intel Xeon).", "r²SCAN response to a field in VASP, 3 runs (100 atoms): 868 to 1,357 s each on 16 vCPUs (AMD EPYC).", "r²SCAN+rVV10 force constants in VASP, with no result: 321 s on 16 vCPUs (AMD EPYC).", "r²SCAN+rVV10 elastic constants in VASP, 6 runs (100 atoms): 549 to 1,537 s each on 16 vCPUs (AMD EPYC, Intel Xeon).", "HSE06 levels in VASP, 4 runs (100 atoms): 47 to 64 s each on 16 vCPUs (AMD EPYC, Intel Xeon).", "r²SCAN optical spectrum in VASP, 4 runs (100 atoms): 139 to 337 s each on 16 vCPUs (AMD EPYC, Intel Xeon).", "r²SCAN+rVV10 force constants in VASP, 2 runs (100 atoms): 554 to 653 s each on 16 vCPUs (AMD EPYC).", "r²SCAN response to a field in VASP, with no result: 3,322 s on 16 vCPUs (AMD EPYC)."]}